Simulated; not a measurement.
{"fragment": "CoCl", "formula": "CoCl", "covered_by": "Co*, 16 in the cell, or 17.6 a nm²", "face": "CoAl(110)", "about": "Part of a network of reactions for the thermal atomic layer deposition of CoAl on itself. The slab was cut from the crystal at rev-vdW-DF2's lattice (a = 2.839 Å), and is 6.2 Å thick, with its lowest 50% of atoms held and Al and Co outermost. It's the face that NiAl and RhAl have lowest in rev-vdW-DF2, and its surface energy is 5% above that of CoAl's own lowest, (210), at the middle of the film's range of chemical potentials. In rev-vdW-DF2's tests of this slab with Cl, CO and an adatom, a finer k-mesh than the energies' moved an energy of adsorption by up to 0.02 eV (0.8%), a wider cell (where the site was the same) by 0.006 eV (0.3%), and more held layers by 0.04 eV (1.9%), where the percentages are of those energies' mean size. The clean slab has no moment in rev-vdW-DF2, but r²SCAN+rVV10 has a magnetic state that is 41 meV an atom lower, which isn't used.", "method": "Plane-wave PAW DFT in our DFT code. rev-vdW-DF2 made the structures and vibrations, from starts that learned potentials proposed, and r²SCAN+rVV10, optB88-vdW and RPBE are single points on those structures. optB88-vdW is close kin to rev-vdW-DF2, so their agreement shows little. RPBE has no dispersion, so it binds large fragments too weakly, to the slab and to each other. A star marks what is adsorbed. Energies are electronic, with no zero-point energy unless they say so. PET-MAD ran with D3 dispersion. The slab is Al32Co32, with its lowest 32 atoms held, in a cell of 0.91 nm² by 25 Å, with a dipole correction. Its k-mesh is 2×2 shifted for structures and 3×3 shifted for energies, which are extrapolated from a Gaussian smearing of 0.2 eV. Each energy had a search for lower electronic states. rev-vdW-DF2's also tested for a magnet, and the other methods have spin only where it found one. In a bond or a structure the slab's atoms are marked (s) and the layer's (l), and z is from the slab's highest atom under the layer alone. Atoms count as bonded within 1.22 times the sum of their covalent radii plus 0.1 Å, and hollows of different stacking aren't told apart. Wavenumbers are with the slab held still, so by the reduced mass the stretch of a bond to one of its atoms is too low, by up to about half where that atom is much the lighter. The layer is held still too, so the stretch of a heavy atom's bond to one of its light atoms can be several times too low. The layer serves as the surface. Its atoms stay near their places in the lowest arrangement found in which all touch the slab, and none of the slab's moves by over about 1.8 Å. Each energy is taken against that layer alone. Whatever the equation names is added to the whole layer. Whether such a layer would form, or last at a process's temperature, isn't tested here.", "the_layer_alone_in_rev-vdW-DF2": {"copies_by_their_bonds": {"Co to 2 Al and 2 Co": 16}, "contacts_of_bonding_length_between_copies": {"Co–Co": 32}}, "known_errors": ["Against 9 binding energies of H, O and small molecules on Ru, Rh and Ir, derived from measurements, the mean absolute error was 0.33 eV (29% of the mean size) in rev-vdW-DF2, 0.49 (43%) in r²SCAN+rVV10, 0.33 (29%) in optB88-vdW and 0.29 (25%) in RPBE. In rev-vdW-DF2, all of them were too strong. RPBE's error is mostly that of NH₃ and two alkanes, which it binds too weakly or not at all. In rev-vdW-DF2, 7 differences between them of over 0.2 eV (0.61 on average) were 25% off, and 100% had the right sign. So rev-vdW-DF2 missed our pass mark (0.2 eV and 25%, with differences under 50% off and 85% right in sign). Trends between faces are barely tested. No measured case had a halogen, a precursor or a large ligand, or was on Mo or a compound.", "In all 26 whole reactions that were checked against tabulated enthalpies (of metal halides, carbonyls and RuO₄), all four methods put the way from the gaseous precursor to the film too far uphill, by a mean 1.6 to 1.9 eV a molecule (47% to 57% of the mean size). Their spread doesn't show this error, and how it's shared among the steps is unknown.", "That check is of clean faces. Among spectators only two values were checked, water's binding among O on Ru and CO's barrier to burning among O on Rh (with 0.44 of a layer, against the measured 0.5), and the mean absolute error was 0.18 eV (20% of the mean size) in rev-vdW-DF2, 0.33 (37%) in r²SCAN+rVV10, 0.18 (21%) in optB88-vdW and 0.27 (30%) in RPBE. These are too few for a pass.", "A lower arrangement may exist. A fragment that is no step's reactant has seldom had such a start.", "Of 161 random states and tops on covered faces, a search twice as long from another seed found one lower by over 0.1 eV for 29 (18%), by 1.12 eV at most, and only a higher one for 25. It found one for 1 of the 2 that had none.", "In 14 random cases with no spin in the narrower cells, VASP's r²SCAN+rVV10 gave the saddles' heights over their two ends within 0.008 eV of this program's on average (1.0% of their mean size), and 0.04 eV at worst."], "search": "The learned potential PET-MAD relaxed 40 starts, and then 16 changes to the lowest. Another learned potential relaxed the lowest again, with more starts. DFT relaxed 5 of the proposed structures.", "reaction": "Co(solid) + HCl(g) → CoCl* + 0.5 H2(g)", "its_energy_eV": {"covered": {"rev-vdW-DF2": -0.86, "optB88-vdW": -0.95, "RPBE": -0.43, "range": "0.52 eV, 70% of their mean size (0.09 eV without RPBE)", "signs": "agree"}, "clean": {"rev-vdW-DF2": -0.55, "optB88-vdW": -0.66, "RPBE": -0.61}}, "rise_from_the_clean_face_eV": {"rev-vdW-DF2": -0.32, "optB88-vdW": -0.28, "RPBE": 0.18, "range": "0.50 eV, 192% of their mean size (0.04 eV without RPBE)", "signs": "differ, but only by RPBE's"}, "in_rev-vdW-DF2": {"bonded": "Co to 4 Co; Cl to 1 Co", "bonded_on_the_clean_face": "Co to 2 Al and 2 Co", "bonds_to_the_slab_Å": {"Co1–Co(l)": [2.23, 2.23, 2.38, 2.44], "Cl2–Co(l)": [2.31]}, "own_bonds_Å": {"Co1–Cl2": 2.23}, "bader_charge_e": -0.28, "bader_charges_e": {"Co1": 0.23, "Cl2": -0.51}, "work_function_eV": {"the_layer_alone": 5.24, "with_it": 5.24}, "moment_of_the_cell_μB": {"the_layer_alone": 33.8, "with_it": 35.31}, "wavenumbers_cm-1": "52 92 148 160 204 304", "structure_Å": "Co1 0.00 0.00 3.43; Cl2 -1.62 1.15 4.43; Co(l) 1.57 -1.11 2.03; Co(l) 0.93 1.37 1.93; Co(l) -0.98 -1.33 1.93; Co(l) -1.68 1.19 2.12"}, "notes": ["The solid metal has r²SCAN+rVV10's own change with spin, which is larger than rev-vdW-DF2's. So no energy against it is given in that method where the surface takes rev-vdW-DF2's."], "doubts": ["Some of these results are doubtful; see the notes after them."], "notes_on_the_results": {"doubts": ["CoCl* has a moment, but r²SCAN+rVV10 would make the whole slab a magnet. So that method ran without spin, and its energy includes rev-vdW-DF2's change with spin, of -5.13 eV.", "CoCl* has a moment in RPBE that differs from rev-vdW-DF2's by over 2 μB, so that energy may include the slab's own magnetism.", "In rev-vdW-DF2 3 of 5 starts of CoCl* didn't stay as they were. The lowest of those moved an atom of the surface by 2.3 Å, 0.23 eV below the given state, which may be short-lived.", "CoCl* on the clean face has a moment, but r²SCAN+rVV10 would make the whole slab a magnet. So that method ran without spin, and its energy includes rev-vdW-DF2's change with spin, of -0.49 eV.", "CoCl* on the clean face had the program's warning on its electronic state: lower energy magnetic state.", "The layer alone has a moment, but r²SCAN+rVV10 would make the whole slab a magnet. So that method ran without spin, and its energy includes rev-vdW-DF2's change with spin, of -5.00 eV.", "The layer alone has a moment in RPBE that differs from rev-vdW-DF2's by over 2 μB, so that energy may include the slab's own magnetism."]}, "run_times": ["a search for a fragment's layers with the learned potential PET-MAD (85 atoms): 2,120 s on 16 vCPUs (AMD EPYC).", "anneals by molecular dynamics, and relaxations with a learned potential, and not DFT (80 atoms): 112 s on one shared H100.", "relaxations with a learned potential, and not DFT, 2 runs (80 to 82 atoms): 1 to 3 s each on one shared H100.", "rev-vdW-DF2 relaxation of a slab in our DFT code, 10 runs (80 to 82 atoms): 163 to 436 s each on 16 vCPUs (AMD EPYC, Intel Xeon).", "rev-vdW-DF2 single point on a slab in our DFT code, with a search for lower electronic states, 6 runs (80 to 82 atoms): 38 to 337 s each on 16 vCPUs (AMD EPYC).", "a search for a fragment's poses with the learned potential PET-MAD (82 atoms): 221 s on 16 vCPUs (AMD EPYC).", "r²SCAN+rVV10 single point on a slab in our DFT code, with a search for lower electronic states, 2 runs (80 to 82 atoms): 180 to 191 s each on 16 vCPUs (AMD EPYC, Intel Xeon).", "optB88-vdW single point on a slab in our DFT code, with a search for lower electronic states, 2 runs (80 to 82 atoms): 374 to 712 s each on 16 vCPUs (AMD EPYC, Intel Xeon).", "RPBE single point on a slab in our DFT code, with a search for lower electronic states, 2 runs (80 to 82 atoms): 169 to 265 s each on 16 vCPUs (AMD EPYC, Intel Xeon).", "rev-vdW-DF2 force constants of an adsorbate by finite differences in our DFT code (82 atoms): 234 s on 16 vCPUs (AMD EPYC)."]}